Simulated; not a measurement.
{"formula": "BaAu2F12", "space_group": "P-43m", "property": "band gap under pressure", "method": {"name": "r²SCAN, from cells of slightly less and more volume with the shape and atoms relaxed, at 0 K", "program": "dft", "known_error": "In our tests of r²SCAN on nine mostly stiff crystals without moments, the gap's dE/d ln V was on average 1.0 eV from the measured one and its dE/dP 7 meV per GPa, though a soft crystal's error per GPa can be many times that."}, "notes": ["The slopes leave out spin–orbit coupling, which can change them.", "The remaining notes are on the crystal's structure and ground state.", "A real form can lie above another if it is made at high pressure or temperature. DFT can also misrank two forms, as r²SCAN puts rutile above anatase, and hcp Co above bcc.", "In our tests on compounds of Rh, Ir, Pd, Pt or Au with oxygen or a halogen, the gap in r²SCAN was typically 30 to 50% narrower than HSE06's, which may itself be too wide.", "With spin–orbit coupling a gap in r²SCAN is usually too narrow, so it needn't be nearer the real one than the gap without."], "caution": "Some of these results are doubtful; see the notes after them.", "structure": {"cell": {"a": 10.267}, "sites": [["Ba", "1a", 0, 0, 0], ["Ba", "3d", 0.5, 0, 0], ["Au", "4e", 0.2141, 0.2141, 0.2141], ["Au", "4e", 0.7164, 0.7164, 0.7164], ["F", "12i", 0.0858, 0.0858, 0.2654], ["F", "12i", 0.1578, 0.1578, 0.6496], ["F", "12i", 0.3356, 0.3356, 0.1507], ["F", "12i", 0.4049, 0.4049, 0.7804]], "relaxed_in": "r²SCAN", "starting_structure": "a measured one from the Crystallography Open Database"}, "values": {"gap_slope_with_pressure_meV_per_GPa": -26.8, "gap_slope_with_log_volume_eV": 0.56, "least_direct_gap_slope_with_log_volume_eV": 0.56, "hydrostatic_bulk_modulus_GPa": 21.0}, "ground_state": {"method": "r²SCAN", "program": "dft", "energy_above_hull_meV_per_atom": 39, "band_gap_eV": 1.95, "band_gap_with_spin_orbit_eV": 1.77, "magnetic_order": "none"}, "notes_on_the_results": {"notes": ["With 2% less and more volume (steps of 0.02 in ln V), and the shape and atoms relaxed, the pressure changes by +0.46 and −0.38 GPa, which is a bulk modulus of 21.0 GPa.", "The r²SCAN gap changes by −10 meV when squeezed and by +13 meV when stretched, so dE/d ln V is 0.56 eV and dE/dP is −26.8 meV per GPa.", "The gap stays direct, so the least direct gap has nearly the same slope.", "A small strain leads to a lower energy, so the structure may be unstable, and these results are for it with its symmetry kept.", "A slope of under 1 eV in the volume is within the method's error, so even its sign is unsure.", "The remaining notes are on the crystal's structure and ground state.", "The crystal's relaxation moved far from the starting structure.", "Its volume ends 12% larger than in the measured structure from which it began, which is beyond the usual error.", "The crystal lies 39 meV per atom above another structure of this formula, one built by analogy with a form of BaSb₂F₁₂, in space group P1.", "The ground state's band edges weren't searched for again with spin–orbit coupling, so its gap with that may be too wide."]}, "run_times": {"this_property": ["r²SCAN relaxation in a fixed cell, 3 runs (60 atoms, 54 k-points): from 87 s (4 steps) to 2.3 min (6 steps) on 16 vCPUs (AMD EPYC), summing to 5.8 min.", "r²SCAN single point with band energies, 3 runs (60 atoms, 3×3×3 k-mesh, bands at 21 k-points): 60 to 70 s each on 16 vCPUs (AMD EPYC), summing to 3.3 min.", "Together these used 2.4 vCPU-hours."]}}